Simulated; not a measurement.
{"formula": "Sr3Ca7Ag4", "space_group": "C2/m", "property": "relaxed structure and formation energy", "method": {"name": "r²SCAN", "program": "dft", "known_error": "On alloys and other crystals with few anions or none in our tests, it missed measured formation enthalpies by 0.05 eV per atom and volumes by 1.5% on average. Its competing phases and elements may have used any of our builds. Put on one zero, their energies agreed within 0.13 meV per atom in nine of ten, but about one magnetic run in fifty ended in another state."}, "notes": ["A learned potential took the relaxation's first steps, and DFT finished it. No distortion of lower symmetry was looked for, except any that an order of spins or orbitals brings, so the crystal may be unstable against one.", "The hull is built from a list of measured and predicted phases of these elements, in the same method. Most of those were relaxed by a learned potential and then loosely by DFT, which in a few left the potential's cell as it was.", "In our tests the cohesive energies of 22 transition metals missed by 0.4 eV per atom on average, and a compound carries its elements' errors in proportion.", "The states at the Fermi level are averaged over about 0.1 eV.", "A label such as Sr1 counts that element's sites, in the structure's order.", "The formation energy is relative to fcc Sr (ferromagnetic in r²SCAN, unlike the real metal; the moments lower that metal by about 8 meV per Sr atom), fcc Ca and fcc Ag.", "Our list of phases has no other structure of this formula, so none was compared."], "caution": "Some of these results are doubtful; see the notes after them.", "values": {"formation_energy_eV_per_atom": -0.146, "energy_above_hull_meV_per_atom": 51, "cohesive_energy_eV_per_atom": 2.39, "band_gap_eV": 0.0, "states_at_fermi_level_per_eV_per_atom": 0.83, "unenhanced_sommerfeld_coefficient_mJ_per_K2_per_mol_of_atoms": 1.95, "density_g_per_cm3": 3.27, "volume_Å3_per_atom": 35.36, "magnetic_order": "none", "dimensions_of_bonding": 3, "is_polar": false, "nearest_neighbours_Å": {"Ca–Ag": 3.08, "Sr–Ag": 3.33}, "neighbours": {"Sr1": "4 Ag at 3.56 Å, 8 Ca (4 at 4.09 and 4 at 4.20 Å) and 2 Sr at 4.26 Å", "Sr2": "4 Ag (2 at 3.33 and 2 at 3.61 Å), 8 Ca at 3.79 to 4.24 Å and 2 Sr at 4.26 Å", "Ca1": "2 Ag at 3.64 Å, 8 Ca (4 at 3.79, 2 at 4.13 and 2 at 4.26 Å) and 4 Sr at 4.08 Å", "Ca2": "2 Ag at 3.11 Å (87° apart), 5 Ca (2 at 3.65, 2 at 3.79 and 1 at 4.13 Å) and 3 Sr (1 at 3.79 and 2 at 4.14 Å)", "Ca3": "4 Ag (2 at 3.15, 1 at 3.17 and 1 at 3.27 Å), 3 Ca (1 at 3.59 and 2 at 3.75 Å) and 4 Sr (2 at 3.88 and 2 at 4.20 Å)", "Ca4": "3 Ag (2 at 3.08 and 1 at 3.32 Å), 5 Ca (1 at 3.59, 2 at 3.65 and 2 at 3.79 Å) and 2 Sr at 4.09 Å", "Ag1": "6 Ca at 3.08 to 3.64 Å and 2 Sr at 3.33 Å", "Ag2": "4 Ca (2 at 3.11, 1 at 3.17 and 1 at 3.32 Å) and 4 Sr (2 at 3.56 and 2 at 3.61 Å)"}, "energy_above_that_mixture_meV_per_atom": 51}, "structure": {"cell": {"a": 20.526, "b": 4.26, "c": 13.252, "beta": 121.3}, "sites": [["Sr", "2a", 0, 0, 0], ["Sr", "4i", 0.3039, 0, 0.3029], ["Ca", "2c", 0, 0, 0.5], ["Ca", "4i", 0.1624, 0, 0.4055], ["Ca", "4i", 0.3174, 0, 0.9796], ["Ca", "4i", 0.5062, 0, 0.7417], ["Ag", "4i", 0.1314, 0, 0.818], ["Ag", "4i", 0.3585, 0, 0.7796]], "relaxed_in": "r²SCAN", "before_relaxation": {"source": "a calculated one from the Alexandria database", "space_group": "C2/m", "cell": {"a": 19.968, "b": 4.634, "c": 12.585, "beta": 122.38}, "sites": [["Sr", "2a", 0, 0, 0], ["Sr", "4i", 0.3111, 0, 0.3011], ["Ca", "2c", 0, 0, 0.5], ["Ca", "4i", 0.1697, 0, 0.4275], ["Ca", "4i", 0.3166, 0, 0.9773], ["Ca", "4i", 0.4938, 0, 0.7287], ["Ag", "4i", 0.1195, 0, 0.8188], ["Ag", "4i", 0.3355, 0, 0.7419]]}}, "notes_on_the_results": {"notes": ["The crystal's relaxation moved far from the starting structure.", "The relaxation ended with a net 0.12 μB in its cell of 14 atoms, which counts as only a trace, so the final run had no spin."]}, "run_times": {"relaxation_and_ground_state": ["The learned potential PET-MAD, first guess at the structure, which DFT may not use (14 atoms): 11 s on 4 vCPUs (AMD EPYC).", "r²SCAN single point (14 atoms, 20 k-points, spin-polarised): 65 s on 4 vCPUs (AMD EPYC).", "r²SCAN single point, 2 runs (14 atoms, 81 k-points, light settings): 8 s and 21 s (spin-polarised) on 16 vCPUs (AMD EPYC).", "r²SCAN relaxation, 3 runs (14 atoms): from 57 s (192 k-points, 9 steps) to 1.9 min (81 k-points, spin-polarised, 6 steps) on 16 vCPUs (AMD EPYC), summing to 3.9 min.", "r²SCAN single point with band energies (14 atoms, 108 k-points, bands at 147 k-points): 29 s on 16 vCPUs (AMD EPYC).", "Together these used 83 vCPU-minutes."]}}